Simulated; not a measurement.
{"formula": "MgAg", "space_group": "Pm-3m", "property": "relaxed structure and ground state", "method": {"name": "r²SCAN+rVV10", "program": "dft", "in_general": "The crystal is relaxed with density functional theory in a plane-wave PAW code, using r²SCAN+rVV10, with spin. That is r²SCAN, a meta-GGA functional, with the nonlocal rVV10 term for dispersion forces. DFT starts from a learned potential's guess (PET-MAD or PET-OMat) where that lies near the starting structure, and from the starting structure too where the guess goes far. A few collinear magnetic orders are tried wherever a moment survives, and the relaxation keeps the starting symmetry unless such an order lowers it. All this is at 0 K, for perfectly ordered crystals, without zero-point energy, spin–orbit coupling or a Hubbard U."}, "structure": {"cell": {"a": 3.289}, "sites": [["Mg", "1a", 0, 0, 0], ["Ag", "1b", 0.5, 0.5, 0.5]], "relaxed_in": "r²SCAN+rVV10", "starting_structure": "a measured one from the Crystallography Open Database", "before_relaxation": {"space_group": "Pm-3m", "cell": {"a": 3.311}, "sites": [["Mg", "1a", 0, 0, 0], ["Ag", "1b", 0.5, 0.5, 0.5]]}}, "values": {"volume_Å3_per_atom": 17.79, "density_g_per_cm3": 6.17, "formation_energy_eV_per_atom": -0.195, "cohesive_energy_eV_per_atom": 2.69, "band_gap_eV": 0.0, "magnetic_order": "none"}, "measured": ["Measured at an unlisted temperature: a = 3.311 Å (Matsuo et al., Scripta Metallurgica, 1978; COD 1509456). The relaxed volume is 2.0% smaller."], "notes_on_the_results": {"notes": ["Relaxed MgAg: space group Pm-3m, 2 atoms in the primitive cell, 17.79 Å³ per atom, 6.17 g/cm³", "Neighbours: Mg has 8 Ag at 2.85 Å and 6 Mg at 3.29 Å. Ag has 8 Mg at 2.85 Å and 6 Ag at 3.29 Å.", "Formation energy: −0.195 eV per atom, from hcp Mg (space group P6_3/mmc) and fcc Ag (space group Fm-3m).", "Magnetism: no moments. No lower state came from starting with parallel spins.", "Band gap (r²SCAN+rVV10): none, so it is a metal. The density of states at the Fermi level, averaged over about 0.1 eV, is 0.27 per eV per atom."]}, "run_times": {"this_calculation": ["The learned potential PET-MAD, first guess at the structure, which DFT may not use (2 atoms): 14 s on 4 vCPUs (Intel Xeon).", "r²SCAN+rVV10 single point, 4 runs (2 atoms): from 2 s (1,458 k-points, light settings) to 5 s (1,458 k-points, spin-polarised, light settings) on 4 vCPUs, summing to 15 s.", "r²SCAN+rVV10 relaxation, 2 runs (2 atoms): 15 s (5,488 k-points, 3 steps) and 16 s (2,916 k-points, 4 steps) on 4 vCPUs (Intel Xeon).", "r²SCAN+rVV10 single point with band energies (2 atoms, 1,372 k-points, bands at 204 k-points): 3 s on 4 vCPUs (AMD EPYC).", "Together these used 4.2 vCPU-minutes."]}}